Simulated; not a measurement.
{"formula": "KCeGeSe4", "space_group": "P2_1", "property": "a calculation that gave no result", "of": {"calculation": "a core-hole calculation", "settings": {"element": "Ce", "functional": "hse06"}}, "method": {"name": "a core-hole calculation in HSE06, for the crystal as relaxed in r²SCAN+rVV10", "program": "dft"}, "notes": ["The remaining notes are on the crystal's structure and ground state.", "r²SCAN leaves the 4f electron of trivalent Ce at the Fermi level, which can make an insulator a metal. A partly filled 4f shell has several states in r²SCAN, and a calculation can end in one that is up to 0.1 eV per atom above the lowest.", "r²SCAN+rVV10 can choose the wrong magnetic order, or give one to a crystal that really has none."], "caution": "The crystal's structure or ground state is in some doubt; see the notes after the results.", "structure": {"cell": {"a": 6.866, "b": 7.031, "c": 8.885, "beta": 107.93}, "sites": [["K", "2a", 0.2461, 0, 0.4381], ["Ce", "2a", 0.2659, 0.0106, 0.9431], ["Ge", "2a", 0.2838, 0.4752, 0.1841], ["Se", "2a", 0.0779, 0.4228, 0.9208], ["Se", "2a", 0.0865, 0.4723, 0.3549], ["Se", "2a", 0.4678, 0.732, 0.7656], ["Se", "2a", 0.4886, 0.75, 0.22]], "relaxed_in": "r²SCAN+rVV10", "starting_structure": "a calculated one from the Materials Project"}, "ground_state": {"method": "r²SCAN+rVV10", "program": "dft", "energy_above_hull_meV_per_atom": 0, "magnetic_order": "ferromagnetic", "kind_of_order_is_decided_in_this_method": false}, "notes_on_the_results": {"notes": ["The electrons did not reach self-consistency.", "The remaining notes are on the crystal's structure and ground state.", "The magnetic order is undecided, since the lowest states are too close to rank with confidence.", "Beside the open 4f shell of trivalent Ce, the gap in r²SCAN+rVV10 usually opens at the 4f levels, and one of this size was typically a third of HSE06's in our tests."]}, "run_times": {"this_calculation": ["HSE06 single point, with its SCF unconverged, 2 runs (14 atoms, 36 k-points, spin-polarised): 3.0 to 4.9 min each on 16 vCPUs (AMD EPYC)."]}}